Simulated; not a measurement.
{"formula": "Ba2ZnRhO6", "space_group": "Fm-3m", "property": "lattice thermal conductivity", "of": {"temperature_K": 600}, "method": {"name": "the phonons' Boltzmann equation with three-phonon, four-phonon and isotope scattering but none by spins, and wave-like tunnelling between branches, on forces from r²SCAN", "program": "The DFT code, phono3py 4.13 and FourPhonon 1.3, with our own scripts for the force constants", "known_error": "In our test of r²SCAN near 300 K on 7 crystals with such strongly damped phonons, it was typically a factor of 1.4 from the measured value, and mostly too low. None of those was a metal or a magnet, or held hydrogen."}, "notes": ["The crystal is taken as perfectly ordered, and any mixing of its elements on one kind of site, as in a solid solution, would usually lower the conductivity, and greatly if their masses differ widely.", "The conductivity is a mean over directions, for the perfect lattice as it is at 0 K, whether or not that survives to this temperature.", "The strongest bonds set the cubic forces' share, which says little of a loosely held atom.", "The carriers' medians are weighted by the heat that each mode carries, and that of the free path needn't be the product of the other two. These medians follow whichever modes still carry the heat, so more scattering can raise them.", "Branches are counted from the lowest at each wavevector.", "The phonons' mesh has 729 wavevectors, and a listed mode's share of the heat is that of all its equivalent wavevectors together. The modes nearest Γ also stand for the longer waves that the mesh misses, so their shares, and those of the lowest frequencies, depend on the mesh. The four-phonon rates are sampled at random, so the lifetime and share of a mode that is scattered mostly that way can be far off.", "Tunnelling between branches is in the conductivity, and is left out of the shares of the heat and of the medians.", "The heat capacity and the diffusivity too are the vibrations' alone.", "Wavevectors q are in the reciprocal axes of the conventional cell.", "The remaining notes are on the crystal's structure and ground state.", "r²SCAN can choose the wrong magnetic order, or give one to a crystal that really has none."], "caution": "Some of these results are doubtful; see the notes after them.", "structure": {"cell": {"a": 8.07}, "sites": [["Ba", "8c", 0.25, 0.25, 0.25], ["Zn", "4a", 0, 0, 0], ["Rh", "4b", 0.5, 0.5, 0.5], ["O", "24e", 0.2595, 0, 0]], "relaxed_in": "r²SCAN", "starting_structure": "a calculated one from the Alexandria database"}, "values": {"conductivity_W_per_m_K": 2.2, "isotopically_pure_conductivity_W_per_m_K": 2.2, "conductivity_in_100_nm_grains_W_per_m_K": 1.9, "frequency_below_which_heat_is_carried_in_100_nm_grains_cm-1": {"50%": 81, "90%": 428}, "percent_of_heat_by_the_lowest_three_branches_in_100_nm_grains": 61, "lattice_thermal_diffusivity_mm2_per_s": 0.72, "isochoric_heat_capacity_MJ_per_m3_K": 3.01, "heat_carriers": {"median_free_path_nm": 5.3, "median_speed_km_per_s": 2.8, "median_lifetime_ps": 2.1, "percent_of_heat_capacity_that_carries_half_the_heat": 1.4}, "frequency_below_which_heat_is_carried_cm-1": {"50%": 78, "90%": 398}, "percent_of_heat_by_frequency_cm-1": {"0 to 100": 64, "100 to 200": 19, "200 to 300": 4, "300 to 400": 3, "400 to 500": 4, "500 to 600": 4, "over 600": 2}, "percent_of_heat_by_branch": {"1": 16, "2": 22, "3": 28, "4": 2, "5": 1, "6": 1, "7 to 30": 30}, "modes_that_carry_the_most_heat": [{"branch": 3, "at": "q = (1/9, 1/9, 1/9)", "equivalent_wavevectors": 8, "frequency_cm-1": 47, "speed_km_per_s": 5.7, "lifetime_ps": 10, "percent_of_heat": 12.3}, {"branch": 3, "at": "q = (1/3, 1/9, 1/9)", "equivalent_wavevectors": 24, "frequency_cm-1": 81, "speed_km_per_s": 4.6, "lifetime_ps": 2.7, "percent_of_heat": 4.4}, {"branch": 1, "at": "q = (2/9, 0, 0)", "equivalent_wavevectors": 6, "frequency_cm-1": 31, "speed_km_per_s": 3.2, "lifetime_ps": 14, "percent_of_heat": 3.8}, {"branch": 2, "at": "q = (2/9, 0, 0)", "equivalent_wavevectors": 6, "frequency_cm-1": 31, "speed_km_per_s": 3.2, "lifetime_ps": 14, "percent_of_heat": 3.8}, {"branch": 3, "at": "q = (2/9, 2/9, 0)", "equivalent_wavevectors": 12, "frequency_cm-1": 72, "speed_km_per_s": 4.9, "lifetime_ps": 3.6, "percent_of_heat": 3.8}, {"branch": 2, "at": "q = (2/9, 2/9, 0)", "equivalent_wavevectors": 12, "frequency_cm-1": 43, "speed_km_per_s": 3.1, "lifetime_ps": 8.4, "percent_of_heat": 3.5}, {"branch": 2, "at": "q = (1/3, 1/9, 1/9)", "equivalent_wavevectors": 24, "frequency_cm-1": 48, "speed_km_per_s": 2.9, "lifetime_ps": 3.8, "percent_of_heat": 2.5}, {"branch": 1, "at": "q = (1/3, 1/9, 1/9)", "equivalent_wavevectors": 24, "frequency_cm-1": 45, "speed_km_per_s": 3.0, "lifetime_ps": 2.7, "percent_of_heat": 1.9}], "heat_capacity_weighted_anharmonic_linewidth_percent_of_frequency": 6.9, "cubic_forces_at_classical_thermal_displacements_percent_of_harmonic": 28, "four_phonon_percent_of_heat_carrying_phonons_scattering": 20, "tunnelling_percent_of_conductivity": 23}, "ground_state": {"method": "r²SCAN", "program": "dft", "energy_above_hull_meV_per_atom": 0, "magnetic_order": "antiferromagnetic"}, "notes_on_the_results": {"notes": ["The force constants were fitted to the forces in 26 randomly displaced supercells, without the long-range forces of Born charges, which couldn't be calculated.", "The forces are those of the antiferromagnetic state that was calculated, at 0 K. Its spins then have less symmetry than the crystal, so the fit averages the force constants over their domains, and misses the harmonic forces by 2.2%. Heat that the spins carry is left out, and so is their scattering of phonons. That scattering would lower the lattice's part, above all where the spins are disordered. In our test at 300 K, MnF₂, MnO and MnTe, and NiO and Fe₂O₃ with a U, came out at 0.7 to 1.4 times their measured conductivities, but Cr₂O₃ at 3.4 times.", "The conductivity would be 26% higher without four-phonon scattering, and unchanged in the relaxation-time approximation.", "Our own correction for the longest sound waves, which phono3py's mesh samples poorly, gives 10% of the conductivity.", "The grains' walls are taken to scatter every phonon. The conductivity in grains includes 0.49 W/(m K) of tunnelling, which was calculated again with the walls' scattering added to the modes' widths.", "Tunnelling isn't calculated again for the mean values without four-phonon scattering and with one isotope of each element, but is held at 0.49 W/(m K).", "By the fitted force constants, the lowest optical mode at Γ is 121 cm⁻¹, with 100% of its kinetic energy on Ba; and the lowest mode of the waves that double the cell, at L, is 83 cm⁻¹, moving the atoms mostly across the wavevector, with 66% of its kinetic energy on Ba, 19% on Rh and 15% on O. A mode can be low because its atoms are heavy, so these shares needn't show which atom is held most loosely.", "At 600 K its phonons are strongly damped. Heat then also shifts their frequencies, which is left out, and can change the value by a third or more.", "A separate calculation of its harmonic spectrum, by frozen waves, found no imaginary mode at its own wavevectors.", "The remaining notes are on the crystal's structure and ground state.", "Without a U, the gap in r²SCAN of a compound with moments on an open d shell can be several times too narrow.", "The ground state leaves out spin–orbit coupling, which is strong on Rh, and can change or remove the moments, and with them the order and any gap."]}, "run_times": {"this_property": ["Drawing of randomly displaced supercells: 2 s on 4 vCPUs (Intel Xeon).", "r²SCAN single point, 30 runs (spin-polarised): from 19 s (60 atoms, 2×2×2 k-mesh) to 63 s (100 atoms, 12 k-points) on 16 vCPUs (AMD EPYC), summing to 19 min.", "PBEsol+U single point, 14 runs (20 atoms, spin-polarised): from 9 s (36 k-points, light settings) to 48 s (256 k-points) on 4 vCPUs (AMD EPYC), summing to 3.8 min.", "PBEsol+U search for the lowest filling of the orbitals, 2 runs (20 atoms, 18 k-points, spin-polarised, light settings): 7 to 9 s each on 4 vCPUs (AMD EPYC).", "PBEsol+U relaxation (20 atoms, 72 k-points, spin-polarised, 4 steps): 10 s on 16 vCPUs (AMD EPYC).", "PBEsol+U single point with band energies (20 atoms, 150 k-points, bands at 79 k-points, spin-polarised): 19 s on 16 vCPUs (AMD EPYC).", "PBEsol+U single point with band energies, 2 runs (20 atoms, 150 k-points, spin-polarised): 22 s (bands at 11 k-points) and 25 s (bands at 14 k-points) on 4 vCPUs (AMD EPYC).", "phono3py and FourPhonon, phonon Boltzmann transport with three-phonon scattering and randomly sampled four-phonon processes, after a fit of force constants to given forces (10 atoms, 729 three-phonon q-points): 53 s on 16 vCPUs (AMD EPYC).", "Together these used 5.7 vCPU-hours."]}}